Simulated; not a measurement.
{"formula": "Ca6AuZn", "space_group": "I4/mmm", "property": "Bader charges", "method": {"name": "r²SCAN, with Bader's analysis of the density", "program": "our DFT code", "known_error": "In our tests on over 100 crystals, our DFT code's and VASP's mean charges of an element differed by 0.01 e in the median, and by about 0.3 e at most, in perchlorates, where our DFT code's match a calculation with all the electrons."}, "notes": ["Sites are numbered by element in the order of the structure's list, and are given only where an element's atoms differ by 0.05 e or more.", "A Bader charge is not an oxidation state: in a salt it's usually smaller, and in an alloy it also counts how the atoms share the space.", "Our own script averages the atoms' charges, and gives any maximum of the density on a bond between two like atoms of a non-metal or metalloid to those atoms.", "Electrons between the atoms, as in an electride, count as an atom's unless the density has a maximum there.", "The values leave out spin–orbit coupling."], "structure": {"cell": {"a": 5.247, "c": 19.095}, "sites": [["Ca", "4e", 0, 0, 0.2515], ["Ca", "8g", 0, 0.5, 0.091], ["Au", "2a", 0, 0, 0], ["Zn", "2b", 0, 0, 0.5]], "relaxed_in": "r²SCAN", "starting_structure": "a calculated one from the Alexandria database"}, "values": {"mean_charges_e": {"Ca": 0.69, "Au": -2.25, "Zn": -1.91}, "charges_of_unlike_sites_e": {"Ca1": -0.3, "Ca2": 1.19}, "mean_basin_volumes_Å3": {"Ca": 28.5, "Au": 46.9, "Zn": 44.8}}, "ground_state": {"method": "r²SCAN", "program": "our DFT code", "energy_above_hull_meV_per_atom": 43, "magnetic_order": "none"}, "run_times": {"this_property": ["Our DFT code, r²SCAN single point with Bader charges (8 atoms, 392 k-points): 30 s on 4 vCPUs (AMD EPYC)."]}}